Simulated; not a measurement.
{"formula": "Gd3Al5O12", "space_group": "Ia-3d", "property": "band gap", "method": {"name": "HSE06, without phonons or spin–orbit coupling", "program": "dft"}, "notes": ["HSE06 with spin–orbit coupling isn't set up here for magnets.", "The remaining notes are on the crystal's structure and ground state.", "r²SCAN can choose the wrong magnetic order, or give one to a crystal that really has none."], "caution": "The crystal's structure or ground state is in some doubt; see the notes after the results.", "values": {"band_gap_eV": 5.99, "gap_type": "direct", "valence_top_at": "Γ", "conduction_bottom_at": "Γ", "least_direct_gap_eV": 5.99, "band_gap_with_spin_orbit_eV": null}, "measured": ["Measured: optical gap 5.87 eV (garnet, UV/vis absorption)."], "structure": {"cell": {"a": 12.107}, "sites": [["Gd", "24c", 0.125, 0, 0.25], ["Al", "16a", 0, 0, 0], ["Al", "24d", 0.375, 0, 0.25], ["O", "96h", 0.0317, 0.049, 0.6483]], "relaxed_in": "r²SCAN", "starting_structure": "a calculated one from the Materials Project"}, "ground_state": {"method": "r²SCAN", "program": "dft", "energy_above_hull_meV_per_atom": 0, "band_gap_eV": 4.81, "magnetic_order": "antiferromagnetic", "kind_of_order_is_decided_in_this_method": false}, "notes_on_the_results": {"notes": ["The remaining notes are on the crystal's structure and ground state.", "The magnetic order is undecided, since the lowest states are too close to rank with confidence.", "The gap depends on the order: in r²SCAN and on the same k-points, another state, with a net moment of 7.0 μB per formula unit, has a gap that is 0.13 eV narrower."], "on_the_method": {"known_error": "In our tests on crystals other than halides to which it gave 4 to 6 eV, HSE06 missed 14 measured band gaps by 0.4 eV on average, nearly always too narrow, and 28 edges of absorption by as much, either way."}}, "run_times": {"this_property": ["HSE06 single point with band energies (80 atoms, 2×2×2 k-mesh, bands at 1 k-point, spin-polarised): 2.2 min on 32 vCPUs (Intel Xeon)."]}}